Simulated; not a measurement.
{"formula": "Sb2Se", "space_group": "Cmm2", "property": "band gap", "method": {"name": "HSE06, without phonons or spin–orbit coupling, but for the values that name the coupling", "program": "dft", "known_error": "In our tests HSE06 closed several narrow gaps, of up to 0.3 eV, and an optical one of 0.75 eV. A zero can also be false where the real crystal has a lower symmetry."}, "notes": ["The calculation keeps the crystal's symmetry, so it could miss a gap that needs orbitals or charges to order, or atoms to pair."], "caution": "The crystal's structure or ground state is in some doubt; see the notes after the results.", "values": {"band_gap_eV": 0.0, "band_gap_with_spin_orbit_eV": 0.0}, "structure": {"cell": {"a": 4.166, "b": 13.594, "c": 5.977}, "sites": [["Sb", "2a", 0, 0, 0], ["Sb", "2a", 0, 0, 0.4943], ["Sb", "4e", 0, 0.3357, 0.536], ["Se", "4e", 0, 0.354, 0.9873]], "relaxed_in": "r²SCAN+rVV10", "starting_structure": "a calculated one from the Alexandria database"}, "ground_state": {"method": "r²SCAN+rVV10", "program": "dft", "energy_above_hull_meV_per_atom": 88, "band_gap_eV": 0.0, "band_gap_with_spin_orbit_eV": 0.0, "magnetic_order": "none"}, "notes_on_the_results": {"notes": ["When HSE06 is made self-consistent with spin–orbit coupling, there is still no gap.", "The remaining notes are on the crystal's structure and ground state.", "Another structure of this formula, one built by analogy with a form of Sb₂Te, in space group P-3m1, whose strongest bonds, judged by their lengths, form layers, lies 66 meV per atom below the crystal."]}, "run_times": {"this_property": ["HSE06 single point with band energies (6 atoms, 135 k-points, bands at 14 k-points): 36 s on 16 vCPUs (AMD EPYC).", "r²SCAN+SOC single point with band energies (6 atoms, 162 k-points, with a search for the band edges over many further k-points): 46 s on 16 vCPUs (Intel Xeon).", "HSE06+SOC single point with band energies (6 atoms, 135 k-points, bands at 5 k-points): 2.7 min on 32 vCPUs (AMD EPYC).", "r²SCAN single point, 2 runs (6 atoms): 7 s (60 k-points) and 21 s (560 k-points) on 4 vCPUs (AMD EPYC).", "r²SCAN single point with band energies (6 atoms, 320 k-points, bands at 244 k-points): 12 s on 16 vCPUs (AMD EPYC).", "Together these used 1.9 vCPU-hours."]}}